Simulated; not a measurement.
{"formula": "FrMgAlF6", "space_group": "Imma", "property": "electric field gradients and quadrupole couplings", "method": {"name": "r²SCAN", "program": "dft", "known_error": "In our tests on 74 crystals, 83 quadrupole couplings of various elements lay typically 10% from the measured ones, and within 25% four times in five, though small ones can be far off."}, "notes": ["The gradients are for atoms at rest. Vzz is the tensor's principal value of largest size. A coupling is the size of eQVzz/h, for the isotope's tabulated quadrupole moment Q (Stone, IAEA, INDC(NDS)-0833, 2021). A site's number counts its element's sites in the structure's order.", "We haven't compared a gradient at Fr with measurement, so the known error doesn't cover it.", "The values leave out spin–orbit coupling.", "The remaining notes are on the crystal's structure and ground state.", "Nearly all the compounds of Fr from which the hull is built are copies of like elements' compounds, so a missing competing phase is likelier than usual.", "The gap of a halide in r²SCAN is typically 25 to 35% too narrow, by our tests."], "values": {"sites": {"Fr": {"Vzz_1e21_V_per_m2": 1.87, "asymmetry": 0.0}, "Mg": {"Vzz_1e21_V_per_m2": -1.24, "asymmetry": 0.17, "isotope": "25Mg", "quadrupole_coupling_size_MHz": 5.96, "highest_NQR_line_MHz": 1.78}, "Al": {"Vzz_1e21_V_per_m2": 1.57, "asymmetry": 0.07, "Vzz_axis": "towards a neighbouring F", "isotope": "27Al", "quadrupole_coupling_size_MHz": 5.55, "highest_NQR_line_MHz": 1.66}, "F1": {"Vzz_1e21_V_per_m2": 9.97, "asymmetry": 0.18}, "F2": {"Vzz_1e21_V_per_m2": 3.82, "asymmetry": 0.18}, "F3": {"Vzz_1e21_V_per_m2": 7.44, "asymmetry": 0.23}}}, "structure": {"cell": {"a": 7.052, "b": 7.234, "c": 10.103}, "sites": [["Fr", "4e", 0, 0.25, 0.6246], ["Mg", "4a", 0, 0, 0], ["Al", "4c", 0.25, 0.25, 0.25], ["F", "4e", 0, 0.25, 0.3028], ["F", "4e", 0, 0.25, 0.9267], ["F", "16j", 0.201, 0.0742, 0.1296]], "relaxed_in": "r²SCAN", "starting_structure": "a guess, made by putting other elements into another crystal's structure, with its cell estimated from like compounds, by learned potentials and a fit to DFT's volumes"}, "ground_state": {"method": "r²SCAN", "program": "dft", "energy_above_hull_meV_per_atom": 0, "magnetic_order": "none"}, "notes_on_the_results": {"notes": ["Among the atoms of Al, Vzz lies along 2 different directions.", "By Löwdin's projections, Al's p orbital along the axis of Vzz holds 0.37 electrons, and the two across it 0.38 each on average. These counts move charge from anions to cations, so they compare only between sites with like neighbours, and to about 0.03 electron. In our tests an imbalance of under 0.2 electron followed the gradient poorly."]}, "run_times": {"this_property": ["r²SCAN single point with electric field gradients (18 atoms, 144 k-points): 30 s on 4 vCPUs (Intel Xeon).", "r²SCAN single point (18 atoms, 144 k-points): 42 s on 4 vCPUs (Intel Xeon).", "Together these used 4.8 vCPU-minutes."]}}